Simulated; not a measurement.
{"formula": "V4GaSnN2", "space_group": "P-6m2", "property": "plasma frequency and Fermi velocity", "method": {"name": "r²SCAN", "program": "The DFT code and BoltzTraP2 26.3.1", "known_error": "In our tests on 28 metals, its plasma frequencies missed the measured ones by 13% in the median and were mostly too high, most of all in the magnets Fe and FeSn, at 1.7 and 2.6 times the measured."}, "notes": ["BoltzTraP2 interpolated the bands from 3786 irreducible k-points. The sums over the Fermi surface are at 300 K, without spin–orbit coupling. The plasma frequency is Drude's, unscreened. All electrons are taken to have one mean free path λ, which isn't calculated. Correlations that make electrons heavier are left out.", "These are the figures of the magnetic order that is given, and can change much with that order.", "The remaining notes are on the crystal's structure and ground state.", "r²SCAN can give a metal moments that are too large, or that the real one lacks, and can choose the wrong order."], "structure": {"cell": {"a": 3.06, "c": 12.647}, "sites": [["V", "2g", 0, 0, 0.3206], ["V", "2h", "1/3", "2/3", 0.1631], ["Ga", "1a", 0, 0, 0], ["Sn", "1d", "1/3", "2/3", 0.5], ["N", "2i", "2/3", "1/3", 0.2433]], "relaxed_in": "r²SCAN", "starting_structure": "a calculated one from the Open Quantum Materials Database"}, "values": {"plasma_frequency_eV": 2.84, "rms_fermi_velocity_1e5_m_per_s": 2.75, "resistivity_times_mean_free_path_1e-16_ohm_m2": 20.0, "lowest_plasma_frequency_eV": 1.2, "highest_plasma_frequency_eV": 3.37, "resistivity_times_mean_free_path_along_best_axis_1e-16_ohm_m2": 14.2, "resistivity_times_mean_free_path_along_worst_axis_1e-16_ohm_m2": 111}, "ground_state": {"method": "r²SCAN", "program": "dft", "energy_above_hull_meV_per_atom": 89, "magnetic_order": "antiferromagnetic"}, "notes_on_the_results": {"notes": ["The plasma frequency is 3.37 eV in the ab plane and 1.20 along c, with a root mean square of 2.84. On their own k-mesh, these sums have 0.52 states per eV and atom at the Fermi level.", "The resistivity times λ is 14.2 × 10⁻¹⁶ Ω m² in the ab plane and 111 along c, with a harmonic mean of 20.0."]}, "run_times": {"this_property": ["r²SCAN single point with band energies, 18 runs (16 atoms, 512 k-points, spin-polarised): from 27 s (bands at 54 k-points) to 90 s (bands at 631 k-points) on 16 vCPUs (AMD EPYC), summing to 22 min.", "BoltzTraP2, band interpolation and Boltzmann transport, 5 runs (16 atoms, 26 bands): from 7 s (54 irreducible k-points) to 32 s (1,600 irreducible k-points) on 4 vCPUs (Intel Xeon), summing to 82 s.", "BoltzTraP2, band interpolation and Boltzmann transport (16 atoms, 26 bands, 3,786 irreducible k-points): 2.7 min on 32 vCPUs (AMD EPYC).", "Together these used 7.4 vCPU-hours."]}}